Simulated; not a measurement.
{"formula": "FeNi4Cu", "space_group": "Pmmm", "property": "magnetic ground state among collinear orders", "method": {"name": "r²SCAN", "program": "dft", "known_error": "On metals of V to Ni other than oxides and halides in our tests, it told rightly whether a magnet has a net moment or is an antiferromagnet in 82 of 96, made strong magnets' net moments 14% too large on average, and gave moments to 13 of 22 that have no magnetic order. Its competing phases and elements may have used any of our builds. Put on one zero, their energies agreed within 0.13 meV per atom in nine of ten, but about one magnetic run in fifty ended in another state."}, "notes": ["The moments are spins alone, and a site's is that within a sphere whose radius is about 0.4 of its atom's shortest bond.", "A label such as Ni1 counts that element's sites, in the structure's order.", "Moments that are too large can reverse the polarisation's sign, as they do in iron.", "r²SCAN puts the magnetic metals Cr, Fe and Co too low in energy beside many of their compounds, so one that has been made can seem unstable, most of all where that element is among its competing phases.", "In our tests r²SCAN made most magnetic metals' net moments too large, a few by over half. A weak moment can be several times too large, and even a large one may not be real."], "caution": "Some of these results are doubtful; see the notes after them.", "values": {"magnetic_order": "ferromagnetic", "kind_of_order_is_decided_in_this_method": false, "net_moment_μB_per_formula_unit": 5.46, "magnetisation_T": 0.97, "site_moments_μB": {"Fe": 3.05, "Ni1": 0.62, "Ni2": 0.73, "Cu": 0.05}, "spin_polarisation_at_fermi_level_percent": -74, "list_of_orders": [{"order": "parallel spins", "energy_meV_per_magnetic_atom": 0}, {"order": "spins opposed in none of the Fe–Fe pairs at 2.49 Å, none at 3.50 Å and 1/4 at 7.48 Å", "energy_meV_per_magnetic_atom": 3.6}, {"order": "spins opposed in none of the Fe–Fe pairs at 2.49 Å, none at 3.50 Å and half at 7.48 Å", "energy_meV_per_magnetic_atom": 8.1}, {"order": "spins opposed in half of the Fe–Fe pairs at 2.49 Å, none at 3.50 Å and 3/4 at 7.48 Å", "energy_meV_per_magnetic_atom": 51}, {"order": "spins opposed in all of the Fe–Fe pairs at 2.49 Å, none at 3.50 Å and half at 7.48 Å", "energy_meV_per_magnetic_atom": 75}]}, "structure": {"cell": {"a": 2.492, "b": 3.5, "c": 7.482}, "sites": [["Fe", "1a", 0, 0, 0], ["Ni", "2q", 0, 0, 0.3325], ["Ni", "2t", 0.5, 0.5, 0.1679], ["Cu", "1h", 0.5, 0.5, 0.5]], "relaxed_in": "r²SCAN", "starting_structure": "a calculated one from the Alexandria database"}, "ground_state": {"method": "r²SCAN", "program": "dft", "energy_above_hull_meV_per_atom": 87}, "notes_on_the_results": {"notes": ["By their coarse meshes of k-points, the list's energies can be several meV off.", "The polarisation is averaged over about 0.1 eV, and is negative since it favours the minority spin.", "The magnetic order is undecided, since the lowest states are too close to rank with confidence. One of them has opposed spins and no net moment, and the values are for another.", "This is the lowest state found from 13 collinear starts. The list's distances and energies, per Fe or Ni atom, are from rougher runs with fewer k-points, on the structure relaxed from parallel spins. With the two compared states relaxed and with the full k-points, the best other state of short period (spins opposed in none of the pairs at 2.49 Å, none at 3.50 Å and half at 7.48 Å) lies 6.8 meV per Fe or Ni atom higher. An order that turns over less often, as with two layers up and two down, or unevenly, as with one spin in four, lies closer to parallel spins, at +2.9 meV per Fe or Ni atom with the full k-points, but isn't counted as the best other state. The list leaves out further states, from +64 up."]}}